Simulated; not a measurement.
{"property": "binding of a point defect to a dislocation", "host": "CdTe", "host_structure": "zinc-blende", "dislocation": "Frank partial of interstitial type", "burgers_vector": "1/3⟨111⟩, 3.79 Å long", "line": "⟨110⟩", "fault_plane": "{111}", "core": "Te core", "form": "a bonding that the learned potential proposed", "defect": "F in place of Te", "series": ["Substitutes for Te, and its vacancy, at the Frank partial of interstitial type (Te core) in CdTe, by defect", "F in place of Te at the dislocations of CdTe, by dislocation"], "definition": "The defect's energy in the perfect crystal less that at its best place found at the core, each over the same cell without it, so that a positive value means attraction. The defect is defined by the atoms added and removed, and may take any shape. The main value has the Fermi level at the middle of each method's own gap, and on each side the charge that HSE06 makes stable there, among those found. The cores' own bands keep their filling.", "cell": "A periodic cell of 624 atoms, 18.5 Å long along the line, has two straight dislocations of opposite sign, joined by a ribbon of extrinsic stacking fault. Each lies 24 Å from the nearest other, and the cell was strained to cancel its mean stress, except along the line. The two cores are chemically unlike, and can carry opposite charges, which shifts each one's electrostatic potential. One dislocation takes the defect.", "method": "Plane-wave PAW DFT in our DFT code, at 0 K, with no vibrations or spin–orbit coupling. Every run has a cutoff of 330 eV (the middle of its fade, and below the program's default for many elements), with our DFT code's larger frozen core for Cd and Te, and Gaussian smearing of 0.01 eV. r²SCAN relaxed the structures, at its own lattice. The values in HSE06 and a dielectric-dependent r²SCAN hybrid (13.3% exact exchange, which is 1/ε∞ in r²SCAN) are single points on those. Each supercell's energy follows our DFT code's search for lower electronic states, magnetic ones included. The reference is a perfect supercell of 576 atoms with the same length along the line. Forces are under 0.02 eV/Å, at the k-point (¼, ¼, ¼). Charged cells have Kumagai and Oba's correction, with r²SCAN's static permittivity (a mean of 10.7), and the two cells are aligned by the potential at the atoms farthest from the cores. A charge counts only where our own test finds its carriers bound to the defect, and not spread through the cell or along a core. A carrier that only a hybrid's own relaxation would trap is missed.", "search": "At the core the learned potential PET-MAD made 68 relaxations, from unlike sites and from random leaps. At each charge of the main search another learned potential relaxed 48 starts. DFT relaxed 29 structures: the lowest of those and some sites picked for their strain or bonding, and at other charges its own lowest and some with a bond opened. The perfect crystal was searched likewise, with 13 in DFT.", "known_errors": "This kind of calculation missed its small check against measurements. In Si, r²SCAN binds neutral O 44% and neutral B 90% more strongly than measured, and neutral Au 53% more weakly, though measurements average over sites. A weaker check of sites, mostly against images of nitride alloys, passed with 9 of 10: in eight cases in GaN, AlN and diamond (four from one experiment) r²SCAN puts the solute on the observed side of the core, as its size alone would, and in GaN it picks the dislocation that gathers more Al, but not the one that gathers more Mg. Binding energies in other hosts, and the charge levels, are unchecked. In 15 repeats, a cell with 1.8 times the atoms changed r²SCAN's binding by 0.025 eV (3%) on average, and by up to 0.08 eV (20%) for a charged dopant in GaAs. In 5, a longer line changed it by 0.016 eV (1%) on average. In 29 random cases, two searches from different seeds, one twice as wide and neither with exchanges of atoms, gave main values within 0.05 eV in 25. For a vacancy and an interstitial in SiC they differed by 0.6 and 0.7 eV (19 and 66%). In 6 cases the energy at some charge differed by over 0.1 eV, so the other charges and the levels are less sure. On 67 bindings in 14 semiconductors, r²SCAN in VASP differed by 0.024 eV (2%) on average, and at most by 0.18 eV (43%), for Cu in InP. That leaves out five in which VASP ended in another spin state, and those in which it gave no value. In 58 tests of r²SCAN, PBEsol and RPBE on small cells, these settings gave forces within 0.5% of those at 600 eV with the default cores.", "doubts": ["A charged defect's binding here includes the electrostatic potential of a charged line, which depends on the distance to the other core, and in a real crystal on its screening."], "charge": {"at_the_core": -1, "in_the_perfect_crystal": 1}, "binding_energy_eV": {"r²SCAN": 1.5, "HSE06": 1.17, "dielectric-dependent r²SCAN hybrid": 1.44}, "agreement": "All find attraction. They span 0.33 eV, or 24% of their mean size.", "by_charge": {"+1": {"r²SCAN at the core": "3 Cd at 2.24–2.35 Å, 0.0 μB", "r²SCAN in the perfect crystal": "2 Cd at 2.21 Å, 0.0 μB", "binding_eV": {"r²SCAN": 1.07, "HSE06": 0.99}}, "0": {"r²SCAN at the core": "2 Cd at 2.16–2.17 Å, 1.0 μB", "r²SCAN in the perfect crystal": "3 Cd at 2.37 Å, 0.9 μB, and metastable, as freeing carriers to a band gains 0.30 eV"}, "−1": {"r²SCAN at the core": "2 Cd at 2.16–2.17 Å, 0.0 μB", "r²SCAN in the perfect crystal": "2 Cd at 2.20 Å, 0.0 μB", "binding_eV": {"r²SCAN": 2.47, "HSE06": 2.57}}, "−2": {"r²SCAN at the core": "2 Cd at 2.15–2.17 Å, 1.0 μB, but not stable while the clean core is neutral, so the core itself may hold these carriers", "r²SCAN in the perfect crystal": "not calculated"}, "−3": {"r²SCAN at the core": "2 Cd at 2.15–2.18 Å, 0.0 μB, but not stable while the clean core is neutral, so the core itself may hold these carriers", "r²SCAN in the perfect crystal": "leaves electrons in a band"}}, "charge_levels": {"about": "Transitions between the charges that count, in eV above the perfect crystal's valence edge, so with no shallow, hydrogen-like ones. HSE06 has only the charges that r²SCAN makes stable, or nearly so, in or near its gap, at the core or in the crystal. The core's are given only within the window in which the clean core stays neutral, as judged by the clean array's bands and by opening or forming a bond to trap two carriers, with like trials of one.", "r²SCAN": {"crystal's_gap": 1.17, "in_the_perfect_crystal": {"+1/−1": 1.07}, "window": [0.27, 1.13], "at_the_core": {"+1/−1": 0.37}, "binding_eV_with_the_Fermi_level_at_the_window's_ends": [1.07, 2.47]}, "HSE06": {"crystal's_gap": 1.52, "in_the_perfect_crystal": {"+1/−1": 1.46}, "window": [0.33, 1.44], "at_the_core": {"+1/−1": 0.67}, "binding_eV_with_the_Fermi_level_at_the_window's_ends": [0.99, 2.53]}}, "by_place": {"about": "r²SCAN's binding at each unlike place that it relaxed, with the charge +1 there and in the perfect crystal. It leaves out 4 where the defect didn't hold that charge or the other dislocation changed, which may be lower.", "columns": ["x from the core's middle (Å)", "y", "the clean site's volume (% over the crystal's)", "nearest atoms", "binding (eV)"], "rows": [[-2.4, -3.1, 6.3, "3 Cd at 2.24–2.35 Å", 1.07], [1.1, -2.8, 3.1, "3 Cd at 2.22–2.44 Å", 0.86], [1.8, -2.8, 11.9, "2 Cd at 2.09–2.22 Å", 0.69], [-0.3, 4.4, 20.8, "2 Cd at 2.18–2.19 Å", 0.55], [-4.9, 1.3, -6.2, "3 Cd at 2.33–2.34 Å", 0.54], [-1.7, 1.2, 20.7, "1 Te + 1 Cd at 1.98–2.46 Å", 0.19], [-11.8, -10.3, 0.1, "2 Cd at 2.22 Å", -0.02, "between the dislocations"]]}, "structures_in_r²SCAN": {"about": "Of the main states. Atoms are given in Å from the guest, with z along the line, and at the core y normal to {111}. The crystal's nearest neighbours are 2.84 Å apart. A Löwdin charge depends on its basis, and suits only a comparison of the two places.", "clean_core": {"period_ang": 9.27, "in_9.27_ang_of_line": {"rings_of_3_4_5_or_7_atoms": {"4": 1, "5": 2, "7": 1}, "atoms_without_their_four_usual_neighbours": {"Cd bonded to 3 Te": 1, "Te bonded to 1 Cd and 2 Te": 1, "Te bonded to 2 Cd and 1 Te": 1, "Te bonded to 3 Cd": 3, "Te bonded to 3 Cd and 1 Te": 1}}, "shortest_and_longest_bonds_ang": {"Cd–Te": [2.69, 3.06], "Te–Te": [2.75, 2.81]}, "least_and_greatest_bond_angle_deg": [78, 152]}, "at_the_core": {"ang_from_the_core's_middle": 1.7, "side": "the extra half-plane's (compressed)", "clean_site's_Voronoi_volume_percent_over_the_crystal's": 7.3, "clean_site's_neighbours": {"Cd": 2, "Te": 1}, "electron's_potential_energy_at_the_clean_site_over_the_far_atoms'_eV": -0.38, "nearest_atoms": "2 Cd at 2.16–2.17 Å", "ang_off_its_site": 0.88, "host_atoms_that_moved_over_0.3_bonds": 1, "Lowdin_charge_e": -0.76, "moment_added_to_the_cell_muB": 0.0, "charge_correction_eV": 0.05, "atoms": ["F 0.00 0.00 0.00", "Cd -2.02 0.76 -0.03", "Cd 0.78 -1.65 1.16", "Te -0.29 -3.17 -1.48", "Te 1.16 0.43 3.44", "Te 1.82 2.45 -2.16", "Cd 0.75 3.84 0.02", "Te -3.03 0.06 -2.53", "Te -3.25 -0.05 2.34", "Cd 2.20 -2.36 -2.41", "Te -2.05 3.56 0.13", "Te 3.42 -2.30 0.15", "Te 1.87 2.99 2.60", "Te -0.32 -3.17 3.20", "Cd -2.94 -2.74 -2.30", "Cd -1.51 0.91 4.33", "Cd -2.97 -2.86 2.45"]}, "in_the_perfect_crystal": {"nearest_atoms": "2 Cd at 2.21 Å", "ang_off_its_site": 0.9, "host_atoms_that_moved_over_0.3_bonds": 0, "Lowdin_charge_e": -0.77, "moment_added_to_the_cell_muB": 0.0, "charge_correction_eV": 0.07, "atoms": ["F 0.00 0.00 0.00", "Cd -1.45 0.47 -1.60", "Cd 2.11 0.47 0.44", "Te -0.32 -0.53 -3.99", "Te 2.26 3.28 0.62", "Te -1.67 3.28 -1.65", "Te 3.61 -0.53 -1.73", "Cd -0.37 -3.99 0.63", "Cd -2.01 0.65 3.47", "Te 3.48 -0.49 2.80", "Te -4.17 -0.49 -1.60", "Cd 0.98 4.28 -1.71", "Cd 2.35 0.43 -4.08", "Te -1.70 3.34 2.95", "Te 1.01 -4.32 -1.75"]}}, "run_times": ["r²SCAN relaxation of the host alone in the dipole's cell, with a search for lower electronic states, in our DFT code (624 atoms): 90 s on one H100.", "a search of a defect's sites and shapes, with the learned potential PET-MAD, 2 runs (576 to 624 atoms): 193 to 377 s each on 16 vCPUs (AMD EPYC 9755).", "r²SCAN relaxation of the defect in the dipole's cell, with a search for lower electronic states, in our DFT code, 29 runs (624 atoms): 85 to 678 s each on one H100.", "relaxations with a learned potential, and not DFT, 9 runs (576 to 624 atoms): 3 to 8 s each on one shared H100.", "r²SCAN relaxation of the host after the guest has left, in the dipole's cell, with a search for lower electronic states, in our DFT code, 7 runs (624 atoms): 103 to 170 s each on one H100.", "HSE06 single point of the defect in the dipole's cell, with a search for lower electronic states, in our DFT code, 4 runs (624 atoms): 200 to 279 s each on one H100.", "HSE06 single point of the host alone in the dipole's cell, with a search for lower electronic states, in our DFT code (624 atoms): 216 s on one H100.", "r²SCAN relaxation of carriers that the clean core traps, in the dipole's cell, with a search for lower electronic states, in our DFT code, 10 runs (624 atoms): 137 to 560 s each on one H100.", "HSE06 single point of carriers that the clean core traps, in the dipole's cell, with a search for lower electronic states, in our DFT code, 3 runs (624 atoms): 194 to 217 s each on one H100.", "dielectric-dependent r²SCAN hybrid single point of the defect in the dipole's cell, with a search for lower electronic states, in our DFT code (624 atoms): 316 s on one H100.", "dielectric-dependent r²SCAN hybrid single point of the host alone in the dipole's cell, with a search for lower electronic states, in our DFT code (624 atoms): 301 s on one H100.", "r²SCAN relaxation of the host alone in the perfect supercell, with a search for lower electronic states, in our DFT code (576 atoms): 61 s on one H100.", "r²SCAN relaxation of the defect in the perfect supercell, with a search for lower electronic states, in our DFT code, 13 runs (576 atoms): 72 to 186 s each on one H100.", "HSE06 single point of the defect in the perfect supercell, with a search for lower electronic states, in our DFT code, 2 runs (576 atoms): 173 to 190 s each on one H100.", "HSE06 single point of the host alone in the perfect supercell, with a search for lower electronic states, in our DFT code (576 atoms): 135 s on one H200.", "dielectric-dependent r²SCAN hybrid single point of the defect in the perfect supercell, with a search for lower electronic states, in our DFT code (576 atoms): 256 s on one H100.", "dielectric-dependent r²SCAN hybrid single point of the host alone in the perfect supercell, with a search for lower electronic states, in our DFT code (576 atoms): 201 s on one H200."]}